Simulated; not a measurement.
{"formula": "C16H24Mn3N22O10", "space_group": "P-1", "property": "effective masses", "method": {"name": "r²SCAN+rVV10 without spin–orbit coupling or phonons, as the bare bands' conductivity masses, averaged over each edge's carriers at 300 K", "program": "The DFT code and BoltzTraP2 26.3.1"}, "notes": ["A carrier's mass is the harmonic mean over directions.", "The distance to the next band is the least at one k-point, among the states within 0.1 eV of the edge.", "The moments are held in their order, which a real crystal may have lost at 300 K. Another order, even of nearly the same energy, can halve or double a heavy mass.", "Values are capped at 50 mₑ. A heavier mass is only rough, and the interpolation's noise can make it far too light.", "The remaining notes are on the crystal's structure and ground state.", "r²SCAN makes azides too stable beside N₂. So an azide can seem stable though the real one would release energy by giving off N₂.", "Without a U, the gap in r²SCAN+rVV10 of a compound with moments on an open d shell can be several times too narrow.", "r²SCAN+rVV10 can choose the wrong magnetic order, or give one to a crystal that really has none."], "caution": "Some of these results are doubtful; see the notes after them.", "values": {"electron_mass_mₑ": 18, "electron_masses_by_direction_mₑ": {"at 3° from the normal to the bc plane": 8.9, "at 3° from c": 20, "normal to the ac plane": "over 50"}, "electron_density_of_states_mass_mₑ": 7.4, "effective_density_of_conduction_states_at_300_K_per_cm3": 5e+20, "distance_to_the_next_conduction_band_of_its_spin_eV": 0.0, "hole_mass_mₑ": 46, "hole_masses_by_direction_mₑ": {"along a": 17, "at 6° from b": "over 50", "normal to the ab plane": "over 50"}, "hole_density_of_states_mass_mₑ": 8.8, "effective_density_of_valence_states_at_300_K_per_cm3": 6.5e+20, "distance_to_the_next_valence_band_of_its_spin_eV": 0.13}, "structure": {"cell": {"a": 7.336, "b": 10.321, "c": 11.088, "alpha": 62.11, "beta": 79.85, "gamma": 83.97}, "sites": [["Mn", "1a", 0, 0, 0], ["Mn", "2i", 0.2007, 0.3502, 0.7556], ["C", "2i", 0.2071, 0.0384, 0.5957], ["C", "2i", 0.2025, 0.8399, 0.5289], ["C", "2i", 0.2462, 0.9829, 0.4947], ["C", "2i", 0.2548, 0.7878, 0.4332], ["C", "2i", 0.3317, 0.0712, 0.3623], ["C", "2i", 0.3484, 0.8766, 0.3052], ["C", "2i", 0.3588, 0.1264, 0.0198], ["C", "2i", 0.4667, 0.1142, 0.1311], ["O", "2i", 0.0943, 0.3042, 0.1447], ["O", "2i", 0.1695, 0.4943, 0.853], ["O", "2i", 0.2567, 0.0224, 0.0494], ["O", "2i", 0.3896, 0.2374, 0.9054], ["O", "2i", 0.4913, 0.3922, 0.2266], ["N", "1g", 0, 0.5, 0.5], ["N", "1h", 0.5, 0.5, 0.5], ["N", "2i", 0.0373, 0.7643, 0.0876], ["N", "2i", 0.0213, 0.484, 0.6087], ["N", "2i", 0.1194, 0.0467, 0.7835], ["N", "2i", 0.1198, 0.9612, 0.7246], ["N", "2i", 0.1571, 0.6872, 0.0647], ["N", "2i", 0.2032, 0.1702, 0.6947], ["N", "2i", 0.2598, 0.1686, 0.5751], ["N", "2i", 0.2687, 0.6113, 0.0418], ["N", "2i", 0.3802, 0.0168, 0.2714], ["N", "2i", 0.4512, 0.4556, 0.6188], ["H", "2i", 0.0242, 0.2186, 0.1666], ["H", "2i", 0.0695, 0.5688, 0.8465], ["H", "2i", 0.1289, 0.3558, 0.0446], ["H", "2i", 0.1305, 0.7698, 0.6301], ["H", "2i", 0.2258, 0.6771, 0.4585], ["H", "2i", 0.2882, 0.5409, 0.8386], ["H", "2i", 0.365, 0.1848, 0.326], ["H", "2i", 0.4002, 0.8395, 0.2289], ["H", "2i", 0.3963, 0.9313, 0.8877], ["H", "2i", 0.4128, 0.4611, 0.1598], ["H", "2i", 0.472, 0.4232, 0.2984], ["H", "2i", 0.4821, 0.2214, 0.1234]], "relaxed_in": "r²SCAN+rVV10", "starting_structure": "a measured one from the Crystallography Open Database"}, "ground_state": {"method": "r²SCAN+rVV10", "program": "dft", "energy_above_hull_meV_per_atom": 265, "magnetic_order": "antiferromagnetic"}, "notes_on_the_results": {"notes": ["Electrons: 8.93 mₑ at 3° from the normal to the bc plane, 19.7 at 3° from c and 230 normal to the ac plane, with a harmonic mean of 18.0. Their density-of-states mass, with all bands and valleys, is 7.36 mₑ. At the edge's own wavevector, the next band of its spin lies 0.06 eV higher. Among the states within 0.1 eV of the edge, that vertical distance falls to zero.", "Holes: 17.0 mₑ along a, 140 at 6° from b and 23000 normal to the ab plane, with a harmonic mean of 45.6. Their density-of-states mass, with all bands and valleys, is 8.79 mₑ. At the edge's own wavevector, the next band of its spin lies 0.18 eV lower. Among the states within 0.1 eV of the edge, that vertical distance falls to about 0.13 eV.", "The gap of these bands, 1.17 eV, is well under HSE06's, 2.50, so their edges may be other states than the real ones, or have other shapes.", "The magnetic cell is twice as large as the crystal's primitive cell. That folds the bands, so the next band can be the same one, brought from another wavevector.", "A check of the slopes at some points suggests that the interpolation makes the electrons about 11% too heavy.", "The remaining notes are on the crystal's structure and ground state.", "Its volume ends 7% smaller than in the measured structure from which it began."], "on_the_method": {"known_error": "We have no test on magnets or on bands as narrow as its electrons' and holes', whose masses depend strongly on the functional, and whose real carriers often hop as small polarons."}}, "run_times": {"this_property": ["r²SCAN+rVV10 single point with band energies, 6 runs (150 atoms, 40 k-points, spin-polarised): from 2.3 min (bands at 22 k-points) to 9.6 min (bands at 160 k-points) on 16 vCPUs (AMD EPYC), summing to 46 min.", "BoltzTraP2, band interpolation and Boltzmann transport (150 atoms, 20 bands, 104 irreducible k-points): 4 s on 4 vCPUs (AMD EPYC).", "Together these used 12 vCPU-hours."]}}